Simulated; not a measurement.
{"material": "amorphous SiO₂/largely crystalline HfO₂ with an oxide layer of 50% W and 50% Zr", "family": "dipole layers between amorphous silica and largely crystalline hafnia", "design": {"dopant": "W", "codopant": "Zr", "share": 50}, "added_cations_1e14_per_cm2": {"W": 3.63, "Zr": 3.63}, "method": "Learned potentials made this structure. NEP89 quenched the two films, and PET-MAD relaxed them, and then, with every mass set to 25 u, melted the middle of the stack at 5000 K, held it at 3200 K for 4.5 ps, cooled it to 1400 K in 9 ps and then to 100 K, and relaxed it. r²SCAN at 500 eV (PAW, Γ point, dipole correction) then relaxed it for up to 12 steps, towards 0.12 eV/Å. Atoms tagged 0 stayed where the potentials put them, and those tagged 2 moved as one body. The undoped stacks' and crystalline oxides' values were calculated beforehand in the DFT code, with the same PAW files. A threshold shift is the vacuum step of a blank, which is the same stack with a layer of HfO₂, less this stack's.", "check_against_measurements": "This method missed its check: for six elements, differences between mean shifts were 0.32 V off, where 0.25 was allowed and predicting no change gives 0.44. That supports a large change's direction, and not its size. The other quantities are unchecked. No measured shift was compared for W. No measured shift was compared for Zr.", "limits": "There is no silicon channel, gate metal or fixed charge, and the layer was put at the interface by hand. The potentials have no explicit long-range electrostatics. PET-MAD's energies favour large dipoles more than r²SCAN's do, so it probably exaggerates differences between layers. The slab's free faces can set its gap. The melt's height is fixed by an assumed volume for each oxide, which the added thickness mostly repeats.", "note": "This is one small glass. Its step scatters from glass to glass by 0.6 to 1.2 V, depending on the layer, so only the mean of many is a prediction. A state's shares are as the DFT code divides it among the atoms, and another division would give other shares.", "zero_of_the_shifts": "The blank only adds HfO₂ to HfO₂, which should shift nothing, yet its vacuum step lies 0.26 ± 0.05 V from that of the stack with no layer, for an unknown cause. So the zero of these shifts is unsure by about that much, and those from the blank were mostly more negative than the measured ones. This layer's mean shift is negative from the blank and positive from the stack with no layer, so the calculation doesn't show which way it moves a threshold.", "threshold_shift_of_all_cells_V": {"mean": -0.053, "standard_error": 0.065, "cells": 128, "mean_from_the_stack_with_no_layer": 0.211}, "r2SCAN": {"vacuum_step_hafnia_less_silica_eV": -0.524, "slab_gap_eV": 3.242, "highest_filled_state_shares": {"O": 0.95, "Si": 0.0, "Hf": 0.04, "Zr": 0.0, "W": 0.0}, "lowest_empty_state_shares": {"O": 0.37, "Si": 0.0, "Hf": 0.02, "Zr": 0.06, "W": 0.56}, "threshold_shift_V": -0.531, "largest_force_left_eV_per_angstrom": 1.352, "dopants": {"W": {"effective_coordination_number": 4.18, "oxygen_bond_angstrom": 1.814, "share_of_its_oxygens_on_Si": 0.0, "share_of_its_oxygens_on_Hf": 0.47}, "Zr": {"effective_coordination_number": 5.42, "oxygen_bond_angstrom": 2.062, "share_of_its_oxygens_on_Si": 0.14, "share_of_its_oxygens_on_Hf": 0.5}}, "Si_O_Si_bridges": 47, "oxygens_on_one_Si": 2, "O_O_bonds": 0}, "structure_from_the_learned_potentials": {"cell_angstrom": [10.5, 10.5, 30.0], "elements": "O Si O O O Si Si Si Si O O Si O O Si O O Si O O O Si O O O O O Si Si Si O O O O O Si O Si O Si O O O Si Si O O O Si Si O O Si O Si O O O O O O Si O O Si O O O O O O Si Hf O O Hf O Hf O Hf O O Hf O Hf O O O O O Hf Hf Hf O O Hf O O O Hf O Hf O Hf O O O O Hf Hf Hf Hf O Hf O O O Hf O O O O O Hf O Hf O O O O Hf O O O O Hf O O O O O Hf O O O Zr O O O O W O O W W O Zr O O O Zr O O O O O O W O Zr O O", "tags": "0001011010000111101011011110001101000101110000011001111010000110010101112222112111222211111122212211222211112211122221122121221111122111212222111111111111111111111111111111", "positions_angstrom": [[9.705, 2.914, 5.268], [5.353, 4.503, 6.678], [2.316, 9.972, 5.792], [6.25, 3.117, 10.233], [0.91, 6.389, 7.608], [9.423, 6.278, 11.814], [3.841, 1.833, 11.316], [0.956, 6.766, 6.009], [1.884, 7.162, 11.606], [6.154, 0.969, 7.874], [7.594, 1.298, 5.706], [10.492, 2.656, 8.418], [0.578, 3.699, 7.322], [7.432, 8.393, 10.362], [6.394, 1.614, 10.853], [1.617, 7.284, 10.012], [1.716, 10.045, 10.356], [9.18, 1.547, 6.044], [5.94, 0.228, 10.084], [6.654, 5.392, 6.299], [1.148, 3.901, 11.723], [1.953, 9.963, 11.95], [1.204, 1.643, 8.796], [0.723, 9.995, 12.956], [8.386, 7.305, 12.593], [5.296, 1.577, 12.09], [7.871, 1.483, 11.311], [7.882, 5.614, 7.305], [3.874, 9.891, 6.329], [2.011, 6.292, 8.794], [0.375, 6.948, 12.251], [6.49, 5.965, 10.108], [5.508, 2.968, 6.162], [2.832, 5.884, 11.869], [10.183, 0.298, 5.695], [0.75, 9.684, 6.258], [4.953, 0.424, 5.626], [7.719, 6.992, 9.613], [9.308, 1.839, 7.643], [2.478, 4.504, 11.098], [9.808, 0.185, 10.001], [3.577, 3.394, 11.458], [0.666, 5.363, 5.186], [6.073, 1.426, 6.308], [3.725, 6.947, 6.491], [9.153, 5.271, 6.46], [5.13, 4.514, 8.3], [2.272, 4.837, 9.509], [10.159, 3.42, 11.41], [10.303, 4.247, 6.001], [4.221, 5.457, 6.034], [9.928, 3.314, 9.796], [0.748, 0.12, 9.215], [8.756, 9.802, 12.268], [6.329, 4.494, 9.393], [3.804, 10.355, 7.893], [10.114, 1.904, 12.042], [2.442, 7.147, 5.555], [4.506, 8.368, 6.254], [0.769, 9.697, 7.891], [0.193, 8.203, 5.792], [7.59, 8.64, 11.971], [6.182, 9.031, 12.6], [7.91, 7.113, 7.955], [4.909, 0.551, 8.843], [2.64, 8.487, 12.178], [7.689, 4.542, 8.526], [3.93, 1.561, 9.718], [3.37, 6.848, 8.088], [3.048, 0.676, 12.15], [9.146, 6.477, 10.223], [9.236, 0.652, 11.448], [0.936, 6.564, 24.376], [0.928, 2.562, 22.808], [0.936, 5.087, 22.992], [4.434, 1.31, 24.388], [2.67, 0.848, 17.449], [2.695, 10.39, 19.357], [2.686, 5.413, 24.808], [0.981, 2.414, 20.693], [2.663, 3.68, 21.159], [4.669, 6.344, 18.793], [6.184, 3.973, 23.282], [6.186, 0.162, 24.814], [0.933, 1.307, 24.387], [7.932, 10.34, 22.993], [0.841, 0.928, 19.228], [0.879, 8.919, 18.973], [4.51, 0.884, 19.261], [2.683, 6.412, 20.495], [4.211, 7.634, 17.12], [4.415, 2.36, 20.721], [7.935, 6.563, 24.378], [4.431, 7.811, 22.8], [0.934, 10.342, 22.986], [9.683, 4.935, 19.411], [2.683, 2.604, 24.762], [7.93, 2.563, 22.802], [0.993, 3.83, 19.155], [9.672, 10.322, 19.643], [6.187, 7.853, 24.756], [7.934, 1.312, 24.386], [4.435, 10.338, 22.999], [2.684, 3.972, 23.286], [9.746, 3.714, 21.123], [9.782, 8.951, 21.148], [6.246, 1.228, 20.975], [7.867, 6.258, 19.002], [6.184, 9.225, 23.284], [9.684, 9.228, 23.272], [6.282, 10.337, 19.496], [2.707, 4.99, 18.961], [6.544, 10.398, 17.356], [4.435, 6.558, 24.383], [2.678, 7.856, 24.753], [9.677, 2.608, 24.764], [7.93, 7.813, 22.793], [0.917, 7.562, 20.586], [2.676, 1.185, 20.903], [9.686, 5.418, 24.806], [4.434, 5.087, 22.993], [4.42, 3.827, 19.324], [9.685, 7.858, 24.743], [4.418, 7.599, 20.56], [4.431, 2.559, 22.803], [2.683, 9.224, 23.278], [2.685, 8.945, 21.006], [0.621, 6.371, 18.865], [9.651, 6.425, 20.874], [6.149, 6.451, 20.894], [7.918, 7.563, 20.662], [9.686, 0.164, 24.804], [6.185, 5.412, 24.806], [9.695, 1.194, 21.1], [6.082, 8.981, 21.076], [7.97, 2.346, 20.73], [2.68, 0.161, 24.807], [6.415, 4.84, 17.201], [7.934, 5.09, 22.99], [0.937, 7.812, 22.789], [6.181, 2.604, 24.757], [9.683, 3.975, 23.287], [6.182, 3.713, 21.179], [1.262, 1.89, 15.36], [0.387, 9.836, 15.906], [10.164, 8.78, 14.3], [3.488, 4.037, 17.032], [9.314, 7.571, 17.061], [9.276, 4.662, 12.05], [3.222, 0.12, 14.637], [1.941, 0.423, 15.898], [6.539, 7.746, 16.907], [4.402, 8.873, 18.907], [6.714, 9.364, 15.953], [8.156, 6.192, 16.88], [2.64, 8.827, 16.732], [6.198, 4.94, 19.485], [8.039, 0.974, 19.193], [5.134, 3.499, 14.765], [7.93, 3.756, 19.306], [0.966, 7.666, 17.15], [9.315, 4.896, 17.299], [6.38, 0.397, 14.745], [7.941, 6.027, 15.183], [5.038, 8.859, 15.272], [0.596, 7.363, 15.093], [8.29, 9.102, 15.098], [4.908, 4.546, 16.108], [4.528, 6.214, 15.581], [4.965, 10.265, 13.682], [2.573, 6.43, 17.425], [7.99, 9.003, 19.305]]}, "structure_after_r2SCAN": {"cell_angstrom": [10.5, 10.5, 30.0], "elements": "O Si O O O Si Si Si Si O O Si O O Si O O Si O O O Si O O O O O Si Si Si O O O O O Si O Si O Si O O O Si Si O O O Si Si O O Si O Si O O O O O O Si O O Si O O O O O O Si Hf O O Hf O Hf O Hf O O Hf O Hf O O O O O Hf Hf Hf O O Hf O O O Hf O Hf O Hf O O O O Hf Hf Hf Hf O Hf O O O Hf O O O O O Hf O Hf O O O O Hf O O O O Hf O O O O O Hf O O O Zr O O O O W O O W W O Zr O O O Zr O O O O O O W O Zr O O", "tags": "0001011010000111101011011110001101000101110000011001111010000110010101112222112111222211111122212211222211112211122221122121221111122111212222111111111111111111111111111111", "positions_angstrom": [[9.705, 2.914, 5.268], [5.353, 4.503, 6.678], [2.316, 9.972, 5.792], [6.378, 3.057, 10.124], [0.91, 6.389, 7.608], [9.443, 6.215, 11.835], [3.907, 1.86, 11.334], [0.956, 6.766, 6.009], [1.879, 7.14, 11.583], [6.154, 0.969, 7.874], [7.594, 1.298, 5.706], [10.492, 2.656, 8.418], [0.578, 3.699, 7.322], [7.459, 8.37, 10.44], [6.451, 1.576, 10.776], [1.622, 7.303, 9.978], [1.684, 10.072, 10.402], [9.18, 1.547, 6.044], [5.928, 0.19, 10.069], [6.654, 5.392, 6.299], [1.218, 3.807, 11.663], [2.071, 9.98, 11.994], [1.204, 1.643, 8.796], [1.031, 10.144, 13.195], [8.352, 7.176, 12.582], [5.417, 1.694, 12.033], [7.846, 1.314, 11.415], [7.882, 5.614, 7.305], [3.874, 9.891, 6.329], [2.011, 6.292, 8.794], [0.425, 6.769, 12.213], [6.482, 5.954, 10.102], [5.508, 2.968, 6.162], [2.87, 5.876, 11.805], [10.183, 0.298, 5.695], [0.75, 9.684, 6.258], [4.953, 0.424, 5.626], [7.733, 6.99, 9.649], [9.308, 1.839, 7.643], [2.52, 4.49, 11.069], [9.776, 0.22, 9.911], [3.67, 3.44, 11.409], [0.666, 5.363, 5.186], [6.073, 1.426, 6.308], [3.725, 6.947, 6.491], [9.153, 5.271, 6.46], [5.13, 4.514, 8.3], [2.265, 4.826, 9.476], [10.208, 3.381, 11.399], [10.303, 4.247, 6.001], [4.221, 5.457, 6.034], [9.928, 3.318, 9.782], [0.753, 0.121, 9.224], [9.033, 9.685, 12.163], [6.339, 4.489, 9.388], [3.804, 10.355, 7.893], [10.142, 1.85, 11.972], [2.442, 7.147, 5.555], [4.506, 8.368, 6.254], [0.769, 9.697, 7.891], [0.193, 8.203, 5.792], [7.778, 8.621, 12.05], [6.551, 9.291, 12.838], [7.91, 7.113, 7.955], [4.909, 0.551, 8.843], [2.634, 8.452, 12.115], [7.689, 4.542, 8.526], [3.983, 1.589, 9.714], [3.37, 6.848, 8.088], [3.11, 0.73, 12.117], [9.151, 6.427, 10.23], [9.277, 0.597, 11.417], [2.706, 7.99, 24.604], [2.698, 3.988, 23.036], [2.706, 6.513, 23.22], [6.204, 2.736, 24.616], [4.467, 1.977, 17.578], [4.416, 11.76, 19.608], [4.456, 6.839, 25.036], [2.732, 3.84, 20.907], [4.481, 5.1, 21.325], [6.39, 7.617, 19.085], [7.953, 5.399, 23.51], [7.956, 1.588, 25.043], [2.702, 2.733, 24.616], [9.702, 11.766, 23.222], [2.62, 2.412, 19.393], [2.688, 10.379, 19.275], [6.253, 2.197, 19.555], [4.372, 7.822, 20.705], [5.812, 8.904, 17.449], [6.204, 3.682, 20.982], [9.704, 7.989, 24.607], [6.201, 9.237, 23.029], [2.704, 11.768, 23.215], [11.402, 6.38, 19.672], [4.453, 4.03, 24.991], [9.699, 3.989, 23.031], [2.716, 5.343, 19.409], [11.461, 11.745, 19.832], [7.956, 9.279, 24.984], [9.703, 2.738, 24.615], [6.205, 11.764, 23.228], [4.454, 5.398, 23.515], [11.49, 5.127, 21.342], [11.519, 10.384, 21.357], [8.048, 2.621, 21.203], [9.572, 7.715, 19.212], [7.954, 10.651, 23.512], [11.453, 10.654, 23.501], [8.088, 11.773, 19.698], [4.587, 6.257, 19.324], [7.965, 12.007, 17.507], [6.205, 7.984, 24.611], [4.448, 9.282, 24.982], [11.446, 4.034, 24.992], [9.7, 9.239, 23.022], [2.633, 8.995, 20.87], [4.406, 2.603, 21.149], [11.455, 6.844, 25.034], [6.203, 6.513, 23.221], [6.321, 5.086, 19.538], [11.454, 9.284, 24.972], [6.13, 8.991, 20.836], [6.201, 3.985, 23.031], [4.453, 10.65, 23.507], [4.454, 10.342, 21.282], [2.083, 7.949, 19.148], [11.334, 7.811, 21.184], [7.906, 7.854, 21.138], [9.65, 9.016, 20.907], [11.455, 1.59, 25.032], [7.954, 6.838, 25.035], [11.478, 2.612, 21.29], [7.842, 10.395, 21.259], [9.757, 3.765, 20.957], [4.449, 1.587, 25.035], [8.208, 6.338, 17.338], [9.704, 6.516, 23.219], [2.706, 9.238, 23.018], [7.951, 4.03, 24.986], [11.452, 5.401, 23.515], [7.994, 5.122, 21.413], [2.67, 3.048, 15.822], [1.939, 10.935, 16.273], [11.318, 9.526, 15.069], [5.273, 5.31, 17.348], [10.875, 9.152, 17.297], [9.308, 4.587, 12.057], [4.329, 1.234, 14.638], [3.429, 1.569, 16.199], [8.106, 9.226, 17.142], [6.002, 10.16, 19.136], [8.054, 10.895, 16.173], [9.752, 7.717, 17.104], [4.245, 10.036, 16.963], [7.98, 6.338, 19.755], [9.807, 2.411, 19.387], [6.888, 4.807, 15.057], [9.707, 5.179, 19.494], [2.631, 8.939, 17.428], [10.977, 6.495, 17.433], [7.488, 1.433, 14.63], [9.823, 7.955, 15.308], [6.381, 10.07, 15.684], [2.211, 8.345, 15.548], [9.68, 10.824, 15.468], [6.631, 5.882, 16.371], [6.136, 7.496, 15.827], [6.001, 10.922, 13.936], [4.206, 7.682, 17.832], [9.757, 10.443, 19.5]]}, "run_times": ["melt and quench of 2 cells with the learned potential PET-MAD, 64 runs (172 atoms): 2,809 to 6,011 s each on 4 vCPUs (AMD EPYC, Intel Xeon).", "r²SCAN relaxation, 128 runs (172 atoms): 131 to 934 s each on 16 vCPUs (AMD EPYC, Intel Xeon).", "HSE06 single point, 4 runs (172 atoms): 763 to 1,164 s each on 16 vCPUs (Intel Xeon)."]}